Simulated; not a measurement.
{"formula": "SrCa2F7", "space_group": "C2/m", "property": "effective masses", "method": {"name": "r²SCAN without spin–orbit coupling or phonons, as the bare bands' conductivity masses, averaged over each edge's carriers at 300 K", "program": "The DFT code and BoltzTraP2 26.3.1"}, "notes": ["A carrier's mass is the harmonic mean over directions.", "The distance to the next band is the least at one k-point, among the states within 0.1 eV of the edge.", "The moments are held in their order, which a real crystal may have lost at 300 K. Another order, even of nearly the same energy, can halve or double a heavy mass.", "Values are capped at 50 mₑ. A heavier mass is only rough, and the interpolation's noise can make it far too light.", "The remaining notes are on the crystal's structure and ground state.", "Where the moments lie on non-metals, the gap in r²SCAN can be far narrower than a hybrid functional's.", "r²SCAN can choose the wrong magnetic order, or give one to a crystal that really has none."], "caution": "Some of these results are doubtful; see the notes after them.", "values": {"electron_mass_mₑ": "over 50", "electron_masses_by_direction_mₑ": {"along b": "over 50", "at 27° from a": "over 50", "at 2° from [101]": "over 50"}, "electron_density_of_states_mass_mₑ": 23, "effective_density_of_conduction_states_at_300_K_per_cm3": 2.7e+21, "distance_to_the_next_conduction_band_of_its_spin_eV": "over 5", "hole_mass_mₑ": 8.8, "hole_masses_by_direction_mₑ": {"at 27° from [10−1]": 3.6, "along [101]": 26, "along b": 43}, "hole_density_of_states_mass_mₑ": 8.1, "effective_density_of_valence_states_at_300_K_per_cm3": 5.7e+20, "distance_to_the_next_valence_band_of_its_spin_eV": 0.06}, "structure": {"cell": {"a": 6.816, "b": 3.944, "c": 10.935, "beta": 93.51}, "sites": [["Sr", "2a", 0, 0, 0], ["Ca", "4i", 0.3635, 0, 0.2996], ["F", "2d", 0, 0.5, 0.5], ["F", "4i", 0.022, 0, 0.2304], ["F", "4i", 0.2908, 0, 0.6395], ["F", "4i", 0.3418, 0, 0.084]], "relaxed_in": "r²SCAN", "starting_structure": "a calculated one from the Alexandria database"}, "ground_state": {"method": "r²SCAN", "program": "dft", "energy_above_hull_meV_per_atom": 70, "magnetic_order": "antiferromagnetic", "kind_of_order_is_decided_in_this_method": false}, "notes_on_the_results": {"notes": ["Electrons: 69 mₑ along b, 260 at 27° from a and 1000 at 2° from [101], with a harmonic mean of 150. Their density-of-states mass, with all bands and valleys, is 22.7 mₑ. At the edge's own wavevector, the next band of its spin lies 6.41 eV higher. Among the states within 0.1 eV of the edge, that vertical distance falls to about 6.09 eV.", "The gap of these bands, 1.69 eV, is well under HSE06's, 2.85, so their edges may be other states than the real ones, or have other shapes.", "The magnetic cell is twice as large as the crystal's primitive cell. That folds the bands, so the next band can be the same one, brought from another wavevector.", "The remaining notes are on the crystal's structure and ground state.", "The crystal's relaxation began in space group R-3m with 10 atoms in the primitive cell, and didn't keep that symmetry.", "The magnetic order is undecided, since the lowest states are too close to rank with confidence.", "The gap depends on the order: in r²SCAN and on the same k-points, another state, with a net moment of 1.0 μB per formula unit, has a gap that is 0.16 eV narrower.", "Against the structure on which the magnetic orders were first compared, the lowest one's relaxation strains the crystal by up to 8.3% and shifts atoms by up to 0.55 Å."], "on_the_method": {"known_error": "We have no test on magnets or on bands as narrow as its electrons' and holes', whose masses depend strongly on the functional, and whose real carriers often hop as small polarons."}}, "run_times": {"this_property": ["r²SCAN single point with band energies, 5 runs (20 atoms, 392 k-points, spin-polarised): from 38 s (bands at 56 k-points) to 1.8 min (bands at 320 k-points) on 16 vCPUs (AMD EPYC), summing to 5.3 min.", "BoltzTraP2, band interpolation and Boltzmann transport (20 atoms, 22 bands, 282 irreducible k-points): 13 s on 4 vCPUs (Intel Xeon).", "Together these used 85 vCPU-minutes."]}}